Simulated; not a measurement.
{"step": "CHCN* → CH* + CN*", "face": "W(110)", "about": "Part of a network of reactions for the thermal atomic layer deposition of W on itself. The slab was cut from the crystal at rev-vdW-DF2's lattice (a = 3.172 Å), and is 6.7 Å thick, with its lowest 50% of atoms held. In rev-vdW-DF2's tests of this slab with Cl, CO and an adatom, a finer k-mesh than the energies' moved an energy of adsorption by up to 0.04 eV (2.1%), a wider cell (where the site was the same) by 0.010 eV (0.5%), and more held layers by 0.02 eV (0.8%), where the percentages are of those energies' mean size.", "method": "Plane-wave PAW DFT in our DFT code. rev-vdW-DF2 made the structures and vibrations, from starts that learned potentials proposed, and r²SCAN+rVV10, optB88-vdW and RPBE are single points on those structures. optB88-vdW is close kin to rev-vdW-DF2, so their agreement shows little, and RPBE has no dispersion, so it binds large fragments too weakly. A star marks what is adsorbed. Each fragment is alone in its cell on a clean face, where a film that grows is crowded and rough. Energies are electronic, with no zero-point energy unless they say so. The slab is W64, with its lowest 32 atoms held, in a cell of 1.14 nm² by 22.5 Å, with a dipole correction. Its k-mesh is 3×3 for structures and 3×3 for energies, which are extrapolated from a Gaussian smearing of 0.2 eV. Each energy had a search for lower electronic states. rev-vdW-DF2's also tested for a magnet, and the other methods have spin only where it found one. Wavenumbers are with the slab held still, so by the reduced mass the stretch of a bond to one of its atoms is too low, by up to about half where that atom is much the lighter. Reactants and products are each at their lowest found, and apart, from runs that aren't among those timed here. Atoms count as bonded within 1.22 times the sum of their covalent radii plus 0.1 Å, and hollows of different stacking aren't told apart.", "search": "The learned potential PET-MAD began 18 scans and 40 guesses with the bonds half made, and refined the lowest, which it also tried at 24 other places. Another learned potential climbed from 32 copies of the lowest tops. DFT tried 1 of the lowest paths, and a lower one may exist. Moves between sites and conformers are taken to be faster than the step. One calculator jumped between all these structures, which is the likely cause of any warning on its trajectory's energy.", "known_errors": ["Against 15 barriers of small molecules on Ru, Rh, Ir and NiAl, derived from measurements (three are those of functionals that match molecular beams, one of them RPBE), the mean absolute error was 0.41 eV (46% of the mean size) in rev-vdW-DF2, 0.50 (55%) in r²SCAN+rVV10, 0.35 (39%) in optB88-vdW and 0.16 (18%) in RPBE. On average rev-vdW-DF2 put the 7 from the gas 0.56 eV (77%) too low, the 5 splittings on the surface 0.29 eV (31%) too low and the 3 recombinations 0.28 eV (22%) too high. In rev-vdW-DF2, 29 differences between them of over 0.2 eV (0.87 on average) were 58% off, and 86% had the right sign. So rev-vdW-DF2 missed our pass mark (0.2 eV and 25%, with differences under 50% off and 85% right in sign). RPBE met it. Trends between faces are barely tested. No measured case had a halogen, a precursor or a large ligand, or was on Mo or a silicide.", "A random 162 steps were searched again on PET-MAD alone, about three times as hard and from another seed. In rev-vdW-DF2 its top was over 0.1 eV lower (about 14% of a typical barrier) in 24, and that much higher in 11. Only 10 of the lower ones were converged saddles that lead to the products, and those were at most 0.5 eV lower.", "As a test of the program alone, VASP made r²SCAN+rVV10 single points on the same structures for 1099 steps of smaller fragments without spin. Its barriers differed from our DFT code's by a mean 0.004 eV (0.6% of their mean size), and by at most 0.03."], "outcome": "The top is a saddle that was converged on DFT's forces, with a negative curvature along its mode. DFT relaxations from its two sides gave the structures before and after it. Those could stop at 0.05 eV/Å, so either may be a shelf and no true minimum.", "top_above_the_reactants_eV": {"rev-vdW-DF2": 0.35, "r²SCAN+rVV10": 0.36, "optB88-vdW": 0.33, "RPBE": 0.35, "range": "0.03 eV, 9% of their mean size (0.03 eV without RPBE)"}, "reaction_energy_eV": {"rev-vdW-DF2": -1.27, "r²SCAN+rVV10": -1.48, "optB88-vdW": -1.31, "RPBE": -1.34, "range": "0.21 eV, 16% of their mean size (0.21 eV without RPBE)", "signs": "agree"}, "rates": {"about": "By transition-state theory, at kT/h over the highest in free energy of the top and the two sides, with no tunnelling, diffusion or count of equivalent paths. Where two fragments meet, a constant is per site, and is to be multiplied by both coverages. The adsorbate's atoms vibrate harmonically on a rigid slab, with imaginary modes and those under 50 cm⁻¹ raised to that, which understates the entropy of what is loosely bound.", "°C": [200, 300, 400], "forward": {"rev-vdW-DF2_zero_point_change_to_the_top_eV": -0.05, "rev-vdW-DF2_prefactor_over_the_top_at_300_°C_per_s": "1.1e+13", "log10_rate_constant_per_s": {"rev-vdW-DF2": [9.8, 10.4, 10.8], "r²SCAN+rVV10": [9.7, 10.3, 10.8], "optB88-vdW": [10.0, 10.6, 11.0], "RPBE": [9.8, 10.4, 10.8], "range": [0.3, 0.3, 0.2], "range_without_RPBE": [0.3, 0.3, 0.2]}}, "backward": {"rev-vdW-DF2_zero_point_change_to_the_top_eV": -0.02, "rev-vdW-DF2_prefactor_over_the_top_at_300_°C_per_s": "9.4e+12", "log10_rate_constant_per_s": {"rev-vdW-DF2": [-4.1, -1.1, 1.0], "r²SCAN+rVV10": [-6.4, -3.0, -0.6], "optB88-vdW": [-4.3, -1.2, 0.9], "RPBE": [-4.8, -1.7, 0.5], "range": [2.3, 1.9, 1.6], "range_without_RPBE": [2.3, 1.9, 1.6]}}}, "in_rev-vdW-DF2": {"apart": {"CHCN*": "C to 3 W (×2); N to 3 W", "CH*": "C to 4 W", "CN*": "C to 3 W; N to 3 W"}, "along_the_path": {"before": {"eV_against_the_top_on_the_structures_mesh": -0.36, "parting_C1–C3_Å": 1.47, "bonded": "C to 3 W (×2); N to 3 W"}, "top": {"eV_against_the_top_on_the_structures_mesh": 0.0, "parting_C1–C3_Å": 1.94, "bonded": "C to 3 W (×2); N to 3 W"}, "after": {"eV_against_the_top_on_the_structures_mesh": -1.08, "parting_C1–C3_Å": 2.96, "bonded": "C to 3 W (×2); N to 3 W"}}, "at_the_top": {"bonds_to_the_slab_Å": {"C1–W(s)": [2.1, 2.17, 2.37], "C3–W(s)": [2.07, 2.23, 2.27], "N4–W(s)": [2.11, 2.23, 2.25]}, "own_bonds_Å": {"C1–H2": 1.1, "C3–N4": 1.33}, "bader_charge_e": -2.08, "bader_charges_e": {"C1": -0.83, "H2": 0.09, "C3": -0.06, "N4": -1.28}, "work_function_eV": {"clean": 5.02, "with_it": 4.91}, "d_band_centre_of_the_bonded_atoms_when_clean_eV": 0.0, "largest_move_of_a_slab_atom_Å": 0.13, "wavenumbers_cm-1": "376i 197 328 349 403 443 490 556 682 859 1233 3037", "structure_Å": "C1 0.00 0.00 1.46; H2 0.06 0.01 2.55; C3 -1.72 -0.89 1.36; N4 -2.82 -0.15 1.40; W(s) -1.39 0.89 0.05; W(s) -0.42 -1.89 0.09; W(s) 1.36 0.77 0.06; W(s) -3.25 -1.86 0.00; W(s) -4.16 0.80 0.07"}}, "run_times": ["a search for a fragment's poses with the learned potential PET-MAD (68 atoms): 265 s on 16 vCPUs (AMD EPYC).", "a search for a step's saddles with the learned potential PET-MAD (68 atoms): 180 s on 16 vCPUs (AMD EPYC).", "rev-vdW-DF2 search for a saddle and its ends in our DFT code, with the learned potential PET-MAD choosing the steps (68 atoms): 644 s on 16 vCPUs (AMD EPYC).", "rev-vdW-DF2 relaxation of a slab in our DFT code (64 atoms): 78 s on 16 vCPUs (Intel Xeon).", "rev-vdW-DF2 single point on a slab in our DFT code, with a search for lower electronic states, 3 runs (64 to 68 atoms): 35 to 579 s each on 16 vCPUs (AMD EPYC, Intel Xeon).", "r²SCAN+rVV10 single point on a slab in our DFT code, with a search for lower electronic states, 2 runs (64 to 68 atoms): 185 to 196 s each on 16 vCPUs (Intel Xeon).", "optB88-vdW single point on a slab in our DFT code, with a search for lower electronic states, 2 runs (64 to 68 atoms): 60 to 75 s each on 16 vCPUs (AMD EPYC).", "RPBE single point on a slab in our DFT code, with a search for lower electronic states, 2 runs (64 to 68 atoms): 36 to 83 s each on 16 vCPUs (AMD EPYC, Intel Xeon).", "searches for saddles and their ends with a learned potential, and not DFT (68 atoms): 11 s on one shared H100.", "rev-vdW-DF2 force constants of an adsorbate by finite differences in our DFT code (68 atoms): 841 s on 16 vCPUs (Intel Xeon)."]}